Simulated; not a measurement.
{"formula": "Li3NpO4", "space_group": "I4/mmm", "property": "relaxed structure and formation energy", "method": {"name": "r²SCAN+U (U = 1 eV on Np)", "program": "dft", "known_error": "On 18 oxides and halides of Np and Pu in our tests, each left out of the fit of its elements' energies, it missed measured formation enthalpies by 0.04 eV per atom on average, but, partly against estimated enthalpies, it put some halides 0.05 to 0.27 too low."}, "notes": ["A learned potential took the relaxation's first steps, and DFT finished it. No distortion of lower symmetry was looked for, except any that an order of spins or orbitals brings, so the crystal may be unstable against one.", "The values with spin–orbit coupling rest on a further run, with no atom moved and the spins started along c. All the others leave it out.", "The hull is built from a list of measured and predicted phases of these elements, in the same method. Most of those were relaxed by a learned potential and then loosely by DFT, which in a few left the potential's cell as it was.", "The energies of the metals with a U, and of O₂, F₂ and Cl₂, each have a shift that is fitted to measured formation enthalpies.", "A label such as Li1 counts that element's sites, in the structure's order.", "The formation energy is relative to bcc Li, Np's fitted energy and O₂'s fitted energy.", "The moments on neptunium are the spins alone, without the orbital moment, which opposes the spin and is usually as large or larger. The real moments on neptunium, and their order, may be quite different, or they may vanish.", "Neptunium has no stable isotope, so this crystal is radioactive.", "Its gap is called direct or indirect in the zone of the magnetic cell, which is twice as large as the crystal's primitive cell and folds its bands.", "The formation energy isn't corrected for spin–orbit coupling.", "In our tests on NpO₂ and PuO₂, the gap in r²SCAN+U was 0.9 to 1.4 eV too narrow (against the measured gaps in McCleskey et al., J. Appl. Phys. 113, 013515, 2013).", "With spin–orbit coupling a gap in r²SCAN+U is usually too narrow, so it needn't be nearer the real one than the gap without.", "r²SCAN+U can choose the wrong magnetic order, or give one to a crystal that really has none."], "caution": "Some of these results are doubtful; see the notes after them.", "structure": {"cell": {"a": 4.487, "c": 8.275}, "sites": [["Li", "2a", 0, 0, 0], ["Li", "4d", 0, 0.5, 0.25], ["Np", "2b", 0, 0, 0.5], ["O", "4c", 0, 0.5, 0], ["O", "4e", 0, 0, 0.2618]], "relaxed_in": "r²SCAN+U (U = 1 eV on Np)", "before_relaxation": {"source": "a guess, made by putting other elements into another crystal's structure, and relaxing or resizing it with learned potentials", "space_group": "I4/mmm", "cell": {"a": 4.468, "c": 8.422}, "sites": [["Li", "2a", 0, 0, 0], ["Li", "4d", 0, 0.5, 0.25], ["Np", "2b", 0, 0, 0.5], ["O", "4c", 0, 0.5, 0], ["O", "4e", 0, 0, 0.2651]]}}, "values": {"formation_energy_eV_per_atom": -2.698, "energy_above_hull_meV_per_atom": 10, "band_gap_eV": 1.97, "gap_is_direct": false, "least_direct_gap_eV": 2.07, "density_g_per_cm3": 6.42, "volume_Å3_per_atom": 10.41, "magnetic_order": "antiferromagnetic", "kind_of_order_is_decided_in_this_method": true, "net_moment_μB_per_formula_unit": 0.0, "band_gap_with_spin_orbit_eV": 1.85, "dimensions_of_bonding": 3, "is_polar": false, "nearest_neighbours_Å": {"Np–O": 1.97, "Li–O": 2.07}, "neighbours": {"Li1": "6 O (2 at 2.17 and 4 at 2.24 Å) [LiO₆ octahedron]", "Li2": "6 O (2 at 2.07 and 4 at 2.25 Å) [LiO₆ octahedron]", "Np": "6 O (2 at 1.97 and 4 at 2.24 Å, the nearest two 180° apart) [NpO₆ octahedron, uneven bonds]", "O1": "4 Li (2 at 2.07 and 2 at 2.24 Å) and 2 Np at 2.24 Å", "O2": "1 Np at 1.97 Å and 5 Li (1 at 2.17 and 4 at 2.25 Å)"}, "shortest_distances_of_other_pairs_Å": {"Li–Li": 3.05, "Li–Np": 3.05}, "lowest_mixture_of_other_formulas": [{"formula": "Li6NpO6", "space_group": "R-3m", "share_of_atoms": 0.812, "formation_energy_eV_per_atom": -2.488, "structure_is_by_analogy": true}, {"formula": "NpO2", "space_group": "Fm-3m", "share_of_atoms": 0.188, "formation_energy_eV_per_atom": -3.662, "structure_is_from": "the Materials Project"}], "energy_above_that_mixture_meV_per_atom": 10}, "notes_on_the_results": {"notes": ["Through its 6 O, Li1 shares edges with 8 Li and 4 Np, and corners with 4 Li (Li–O–Li 180°) and 2 Np. Through its 6 O, Li2 shares edges with 8 Li and 4 Np, and corners with 6 Li (Li–O–Li 175 to 180°). Through its 6 O, Np shares edges with 12 Li, and corners with 2 Li and 4 Np (Np–O–Np 180°).", "Learned potentials relaxed some other structures of this formula and put them higher, and DFT didn't calculate them, so one may still be lower. The nearest is in space group Fmmm, and is estimated to lie about 20 meV per atom higher.", "The relaxed crystal is itself among the listed phases, one built by analogy with a form of Li₃UO₄.", "An order of the f orbitals strains the crystal by up to 0.6% and shifts atoms by up to 0.04 Å, which is averaged out in the structure that is given.", "Occupations of the f shells' natural orbitals, out of 1 for each spin, with U = 1 eV on Np: Np, majority 1.00, 0.99, 0.44, 0.19 × 2, 0.09, 0.08 and minority 0.29, 0.15 × 2, 0.08 × 2, 0.05, 0.00. These 5f orbitals are found without spin–orbit coupling, which would mix them, so the real states are combinations of them.", "The electrons with a U may settle in several states, and this is the lowest that a search found in this cell. The orbitals with a U have less symmetry than the starting structure, and the atoms were free to follow."]}, "run_times": {"relaxation_and_ground_state": ["The learned potential PET-OMat, first guess at the structure, which DFT may not use (8 atoms): 9 s on 4 vCPUs (Intel Xeon).", "r²SCAN+U single point, 14 runs: from 13 s (8 atoms, 5×5×5 k-mesh, light settings) to 39 s (8 atoms, 5×5×5 k-mesh, spin-polarised) on 4 vCPUs (Intel Xeon), summing to 6.1 min.", "r²SCAN+U single point, 3 runs (spin-polarised, light settings): from 7 s (16 atoms, 64 k-points) to 28 s (32 atoms, 32 k-points) on 16 vCPUs (Intel Xeon), summing to 43 s.", "r²SCAN+U search for the lowest filling of the orbitals, 3 runs (spin-polarised, light settings): from 22 s to 90 s (both of those: 8 atoms, 32 k-points) on 4 vCPUs (Intel Xeon), summing to 2.2 min.", "r²SCAN+U relaxation (8 atoms, 5×5×5 k-mesh, spin-polarised, 9 steps): 2.2 min on 4 vCPUs (Intel Xeon).", "r²SCAN+U relaxation, 4 runs (spin-polarised): from 15 s (8 atoms, 420 k-points, 2 steps) to 44 s (16 atoms, 210 k-points, 4 steps) on 16 vCPUs, summing to 2.0 min.", "r²SCAN+U single point with band energies, 2 runs (16 atoms, 210 k-points, spin-polarised): 15 s (bands at 11 k-points) and 20 s (bands at 121 k-points) on 16 vCPUs.", "r²SCAN+U single point with band energies (16 atoms, 36 k-points, bands at 15 k-points, spin-polarised): 34 s on 4 vCPUs (Intel Xeon).", "r²SCAN+U+SOC single point with band energies, 2 runs (16 atoms, 36 k-points): 59 s (bands at 15 k-points) and 1.7 min (with a search for the band edges over many further k-points) on 16 vCPUs.", "Together these used 2.3 vCPU-hours."]}}